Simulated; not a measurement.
{"formula": "Cs3Tl2NpF9", "space_group": "P-3m1", "property": "Bader charges", "method": {"name": "r²SCAN+U (U = 1 eV on Np), with Bader's analysis of the density", "program": "our DFT code", "known_error": "In our tests on over 100 crystals, our DFT code's and VASP's mean charges of an element differed by 0.01 e in the median, and by about 0.3 e at most, in perchlorates, where our DFT code's match a calculation with all the electrons."}, "notes": ["Sites are numbered by element in the order of the structure's list, and are given only where an element's atoms differ by 0.05 e or more.", "A Bader charge is not an oxidation state: in a salt it's usually smaller, and in an alloy it also counts how the atoms share the space.", "Our own script averages the atoms' charges, and gives any maximum of the density on a bond between two like atoms of a non-metal or metalloid to those atoms.", "The values leave out spin–orbit coupling.", "The remaining notes are on the crystal's structure and ground state.", "The ground state's moments on neptunium are the spins alone, without the orbital moments that spin–orbit coupling brings. The real moments on neptunium, and their order, may be quite different, or they may vanish.", "r²SCAN+U can choose the wrong magnetic order, or give one to a crystal that really has none."], "caution": "The crystal's structure or ground state is in some doubt; see the notes after the results.", "structure": {"cell": {"a": 7.04, "c": 8.726}, "sites": [["Cs", "1a", 0, 0, 0], ["Cs", "2d", "1/3", "2/3", 0.2575], ["Tl", "2d", "1/3", "2/3", 0.8252], ["Np", "1b", 0, 0, 0.5], ["F", "3e", 0.5, 0, 0], ["F", "6i", 0.1406, 0.8594, 0.6514]], "relaxed_in": "r²SCAN+U (U = 1 eV on Np)", "starting_structure": "a calculated one from the Alexandria database"}, "values": {"mean_charges_e": {"Cs": 0.92, "Tl": 0.85, "Np": 2.74, "F": -0.8}, "charges_of_unlike_sites_e": {"F1": -0.84, "F2": -0.78}, "mean_basin_volumes_Å3": {"Cs": 40.2, "Tl": 28.9, "Np": 16.8, "F": 18.7}}, "ground_state": {"method": "r²SCAN+U", "program": "our DFT code", "energy_above_hull_meV_per_atom": 63, "magnetic_order": "ferromagnetic", "kind_of_order_is_decided_in_this_method": false}, "notes_on_the_results": {"notes": ["The basins leave out 3% of the cell, where the density is under 0.001 electrons per bohr³.", "The remaining notes are on the crystal's structure and ground state.", "The magnetic order is undecided, since the lowest states are too close to rank with confidence. The spins lie 7.0 Å or more apart and hardly couple, so they would be paramagnetic at all but the lowest temperatures."]}, "run_times": {"this_property": ["Our DFT code, r²SCAN+U single point with Bader charges (15 atoms, 144 k-points, spin-polarised): 36 s on 16 vCPUs (Intel Xeon)."]}}